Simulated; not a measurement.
{"formula": "V2Se3", "space_group": "C2/m", "property": "effective masses", "method": {"name": "r²SCAN+rVV10 without spin–orbit coupling or phonons, as the bare bands' conductivity masses, averaged over each edge's carriers at 300 K", "program": "The DFT code and BoltzTraP2 26.3.1", "known_error": "We have no test on magnets, whose masses depend strongly on the functional."}, "notes": ["A carrier's mass is the harmonic mean over directions.", "The distance to the next band is the least at one k-point, among the states within 0.1 eV of the edge.", "The masses are averaged over magnetic domains.", "The moments are held in their order, which a real crystal may have lost at 300 K. Another order, even of nearly the same energy, can halve or double a heavy mass.", "The remaining notes are on the crystal's structure and ground state.", "Without a U, the gap in r²SCAN+rVV10 of a compound with moments on an open d shell can be several times too narrow.", "r²SCAN+rVV10 can choose the wrong magnetic order, or give one to a crystal that really has none."], "caution": "Some of these results are doubtful; see the notes after them.", "values": {"electron_mass_mₑ": 1.9, "electron_masses_by_direction_mₑ": {"along b": 1.0, "normal to the ab plane": 1.9, "along a": 25}, "electron_mass_within_layers_mₑ": 1.3, "electron_density_of_states_mass_mₑ": 2.8, "effective_density_of_conduction_states_at_300_K_per_cm3": 1.2e+20, "distance_to_the_next_conduction_band_of_its_spin_eV": 0.1, "hole_mass_mₑ": 2.9, "hole_masses_by_direction_mₑ": {"along b": 1.9, "at 6° from c": 3.5, "at 6° from the normal to the bc plane": 4.4}, "hole_mass_within_layers_mₑ": 2.6, "hole_density_of_states_mass_mₑ": 3.9, "effective_density_of_valence_states_at_300_K_per_cm3": 1.9e+20, "distance_to_the_next_valence_band_of_its_spin_eV": 0.02}, "structure": {"cell": {"a": 13.128, "b": 3.243, "c": 11.438, "beta": 123.93}, "sites": [["V", "4i", 0.0824, 0, 0.1363], ["V", "4i", 0.2584, 0, 0.6038], ["Se", "4i", 0.0831, 0, 0.356], ["Se", "4i", 0.3103, 0, 0.2938], ["Se", "4i", 0.398, 0, 0.0257]], "relaxed_in": "r²SCAN+rVV10", "starting_structure": "a calculated one, made by putting other elements into a structure from the Materials Project or the Crystallography Open Database and relaxing it with the learned potential PET-OMat"}, "ground_state": {"method": "r²SCAN+rVV10", "program": "dft", "energy_above_hull_meV_per_atom": 158, "magnetic_order": "antiferromagnetic"}, "notes_on_the_results": {"notes": ["The real crystal may be a metal, without these band edges.", "The magnetic cell is twice as large as the crystal's primitive cell. That folds the bands, so the next band can be the same one, brought from another wavevector.", "The remaining notes are on the crystal's structure and ground state.", "Another structure of this formula, one built by analogy in space group P-1, lies 151 meV per atom below the crystal.", "In its magnetic order, a distortion strains the crystal by up to 0.3% and shifts atoms by up to 0.04 Å, which is averaged out in the structure that is given."]}, "run_times": {"this_property": ["r²SCAN+rVV10 single point with band energies, 5 runs (20 atoms, 108 k-points, spin-polarised): from 47 s (bands at 74 k-points) to 2.4 min (bands at 320 k-points) on 16 vCPUs (AMD EPYC), summing to 8.3 min.", "BoltzTraP2, band interpolation and Boltzmann transport (20 atoms, 14 bands, 603 irreducible k-points): 13 s on 4 vCPUs (AMD EPYC).", "Together these used 2.2 vCPU-hours."]}}